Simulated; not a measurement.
{"formula": "MnTi2S6", "space_group": "C2/m", "property": "altermagnetism and spin splitting", "method": {"name": "r²SCAN+rVV10", "program": "dft", "known_error": "Its classing of a given order agreed with a second analysis for all 137 antiferromagnets in our tests, so it is as sure as the calculated order and structure."}, "notes": ["These values belong to the calculated collinear order, which may well not be the real one, and another order would have others.", "The remaining notes are on the crystal's structure and ground state.", "r²SCAN+rVV10 can choose the wrong magnetic order, or give one to a crystal that really has none."], "caution": "The crystal's structure or ground state is in some doubt; see the notes after the results.", "structure": {"cell": {"a": 15.184, "b": 3.392, "c": 7.105, "beta": 107.03}, "sites": [["Mn", "2a", 0, 0, 0], ["Ti", "4i", 0.3335, 0, 0.6687], ["S", "4i", 0.1615, 0, 0.0872], ["S", "4i", 0.1671, 0, 0.5748], ["S", "4i", 0.4999, 0, 0.771]], "relaxed_in": "r²SCAN+rVV10", "starting_structure": "a calculated one from the Alexandria database"}, "values": {"is_altermagnet": false, "largest_spin_moment_within_a_sphere_μB": 2.94}, "ground_state": {"method": "r²SCAN+rVV10", "program": "dft", "energy_above_hull_meV_per_atom": 23, "magnetic_order": "antiferromagnetic"}, "notes_on_the_results": {"notes": ["In the calculated order, spins are parallel out to 6.78 Å, and opposed in all of the Mn–Mn pairs at 7.11 Å and in none at 7.78 Å. The real crystal's pattern can be another.", "It isn't an altermagnet, since a translation takes one spin's atoms to the other's, which makes the two spins' bands the same at every k-point. None of the orders that were searched is one.", "The remaining notes are on the crystal's structure and ground state.", "Calculated moments can open a gap as narrow as this crystal's in one that is really a metal, as r²SCAN's do in TaSe₂, though a real gap may also be wider."]}}